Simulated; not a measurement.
{"formula": "CoZnGa", "space_group": "Pmmm", "property": "electric field gradients and quadrupole couplings", "method": {"name": "r²SCAN", "program": "dft", "known_error": "In our tests on 74 crystals, none a known magnet or with a U, 83 quadrupole couplings lay typically 10% from the measured ones, but small ones can be far off, and in four salts with nearly degenerate d orbitals Fe's Mössbauer splittings were mostly 1.6 to 3 times too large."}, "notes": ["The gradients are for atoms at rest. Vzz is the tensor's principal value of largest size. A coupling is the size of eQVzz/h, for the isotope's tabulated quadrupole moment Q (Stone, IAEA, INDC(NDS)-0833, 2021).", "The gradients are those of the magnetic state, whose order, uneven filling of the orbitals or slight distortion can give a site a gradient or an asymmetry that the structure's symmetry forbids. Where it makes a site's atoms differ, the largest is given. An NQR line leaves out the hyperfine field of that order, which would split it.", "The remaining notes are on the crystal's structure and ground state.", "r²SCAN can give a metal moments that are too large, or that the real one lacks, and can choose the wrong order."], "caution": "Some of these results are doubtful; see the notes after them.", "structure": {"cell": {"a": 2.63, "b": 3.994, "c": 4.197}, "sites": [["Co", "1a", 0, 0, 0], ["Zn", "1d", 0.5, 0, 0.5], ["Ga", "1f", 0.5, 0.5, 0]], "relaxed_in": "r²SCAN", "starting_structure": "a calculated one from the Alexandria database"}, "values": {"sites": {"Co": {"Vzz_1e21_V_per_m2": 3.98, "asymmetry": 0.17, "isotope": "59Co", "quadrupole_coupling_size_MHz": 40.4, "highest_NQR_line_MHz": 8.64}, "Zn": {"Vzz_1e21_V_per_m2": 10.8, "asymmetry": 0.59, "isotope": "67Zn", "quadrupole_coupling_size_MHz": 31.8, "highest_NQR_line_MHz": 9.0}, "Ga": {"Vzz_1e21_V_per_m2": 15.5, "asymmetry": 0.7, "Vzz_axis": "along c", "isotope": "69Ga", "quadrupole_coupling_size_MHz": 63.9, "highest_NQR_line_MHz": 34.5}}}, "ground_state": {"method": "r²SCAN", "program": "dft", "energy_above_hull_meV_per_atom": 0, "magnetic_order": "antiferromagnetic"}, "notes_on_the_results": {"notes": ["By Löwdin's projections, Ga's p orbital along the axis of Vzz holds 0.75 electrons, and the two across it 0.90 each on average. These counts move charge from anions to cations, so they compare only between sites with like neighbours, and to about 0.03 electron. In our tests an imbalance of under 0.2 electron followed the gradient poorly.", "At Co and Zn, a coarser mesh of k-points may change the gradient by up to a quarter, or by 0.04 × 10²¹ V/m² where it is small."]}, "run_times": {"this_property": ["r²SCAN single point with electric field gradients, 2 runs (6 atoms, spin-polarised): 16 s (13×13×13 k-mesh) and 62 s (17×17×17 k-mesh) on 16 vCPUs (AMD EPYC).", "r²SCAN single point (6 atoms, 1,215 k-points, spin-polarised): 22 s on 16 vCPUs (AMD EPYC).", "Together these used 27 vCPU-minutes."]}}